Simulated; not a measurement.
{"formula": "PtS2", "space_group": "R-3m", "property": "point defect", "of": {"defect": "Cl on S's site"}, "method": {"name": "r²SCAN+rVV10 supercell at one k-point, searched from several starting structures in PBEsol, corrected for its size, and set against HSE06's band edges", "program": "VASP 6.6.1, with our DFT code for the band edges and the permittivity, and pydefect 0.10.1 for the correction"}, "notes": ["Charges from +1 to −3 were calculated, in a supercell of 48 atoms whose images lie 9.8 Å apart. There, at one mean-value k-point, away from Γ, VASP relaxed 20 defect structures with PBEsol, and then, with r²SCAN+rVV10, the best at each charge that the defect held. A relaxation stops, often at its first step in the second functional, once it is predicted to gain under 4 meV more in the first or 8 meV in the second, and that gain is counted. One that runs out of steps may have up to 50 meV left. The size correction (after Kumagai and Oba) uses a static permittivity of 6.2 to 15.1 by axis.", "Cl₂ is taken as no richer than at 1000 K and 1 bar, and all else is at 0 K.", "The remaining notes are on the crystal's structure and ground state.", "The gap in r²SCAN+rVV10 is typically 20 to 30% too narrow, by our tests."], "caution": "Some of these results are doubtful; see the notes after them.", "values": {"host_band_gap_eV": 1.76, "stable_charges": [1, 0, -1], "transition_levels": [{"charges": "+1/0", "above_valence_band_eV": 1.12, "below_conduction_band_eV": 0.64, "kind": "electron localised at the defect"}, {"charges": "0/-1", "above_valence_band_eV": null, "below_conduction_band_eV": null}], "formation_energy_with_fermi_level_at_valence_band_top_eV": {"+1": 0.28, "0": 1.41, "-1": 3.05, "-2": 5.07, "-3": 7.42}, "formation_energy_with_fermi_level_in_mid_gap_eV": 1.16, "growth_for_these_energies": {"favours_the_defect": "most", "chemical_potentials_from_elements_at_0_K_eV": {"Cl": -1.2, "S": -0.27}, "in_equilibrium_with": ["Cl₂ gas at 1000 K and 1 bar", "solid PtS from the Materials Project"]}, "unpaired_electrons": {"+1": 0, "0": 1, "-1": null}, "capture_of_a_carrier": {"charge_before": 0, "captures": "hole", "zero_phonon_line_eV": 1.12, "relaxation_energy_eV": 0.41, "mean_phonon_energy_meV": 27, "huang_rhys_factor": 15.0, "classical_barrier_to_nonradiative_capture_eV": 0.31, "emission_peak_if_radiative_eV": 0.71, "emission_width_at_300_K_eV": 0.36}}, "structure": {"cell": {"a": 3.529, "c": 16.569}, "sites": [["Pt", "3a", 0, 0, 0], ["S", "6c", 0, 0, 0.2583]], "relaxed_in": "r²SCAN+rVV10", "starting_structure": "a calculated one from the Open Quantum Materials Database"}, "ground_state": {"method": "r²SCAN+rVV10", "program": "our DFT code", "energy_above_hull_meV_per_atom": 9, "magnetic_order": "none"}, "notes_on_the_results": {"notes": ["Aligned by the mean electrostatic potential, HSE06's valence-band top lies 0.34 eV below r²SCAN+rVV10's, and its conduction-band bottom 0.27 eV above r²SCAN+rVV10's, whose gap is 1.14 eV with the supercell's settings. These values leave out spin–orbit coupling, which widens the ground state's gap by 0.02 eV. Unless it is said below, a deep level stays put while those edges move, so its depth changes by that edge's shift.", "At the level (+1/0) the electron is localised on and around one Pt (one with 1 Cl and 5 S neighbours). Its energy is taken from the orbital that it fills, in the distorted cell with that orbital empty, since r²SCAN would spread it out, and moves with the conduction-band bottom from r²SCAN to HSE06. The level (0/−1) isn't settled, since if the localised electron comes out too deep, it comes out too near the conduction band. The crossing (+1/−1) doesn't depend on that, and lies 1.38 eV above the valence-band top.", "At a charge of +1, it has 3 Pt at 2.49 Å, where S had 3 Pt at 2.39 Å. At a charge of −1, it has 2 Pt at 2.44 Å, where S had 3 Pt at 2.39 Å (of which 1 Pt is now 3.07 Å away), and lies 0.6 Å off the site. At a charge of 0 the defect has the localised electron. 42% of its orbital is on one Pt, with 24% on one S and 6% on one Cl nearby. The Pt's 5 bonds to S, of 2.31 to 2.40 Å, change by between −0.03 and +0.18 Å, and its bond to Cl, of 2.49 Å, lengthens by 0.35 Å.", "At a charge of 0 the defect can capture a hole from the valence-band top, which frees 1.12 eV. The atoms then move, by 2.8 amu^½ Å in mass-weighted distance, and give 0.41 eV to phonons, so the emission peaks at 0.71 eV. By the forces that set off that motion, the phonons' mean energy is 27 meV, and so the Huang–Rhys factor is 15. That makes the band 0.25 eV wide at half its height in the cold, and 0.36 eV at 300 K. The two states' parabolas cross 0.31 eV up, which is the classical barrier to capture without light. Any error in HSE06's gap passes into these energies. Stiff modes rule the phonons' mean energy, so the Huang–Rhys factor is a lower bound. In our tests in GaN, this method's emission peaks were 0.15 to 0.9 eV too low.", "The spin isn't settled, since with two unpaired electrons the charge of −1 lies only about 0.02 eV higher than with none.", "These numbers aren't settled, and are only for information. Counted from the valence-band top, the runs put the level (0/−1) at 1.64 eV.", "The charge 0 is stable by only 0.26 eV, which is within this method's error, so it may not be stable at all. Each charge's spin was chosen at a k-point that splits degenerate levels, and in PBEsol unless another came close there, so a higher one may be the true one. Only the nearest neighbours are listed, so longer bonds may be left out.", "The remaining notes are on the crystal's structure and ground state.", "The crystal lies 9 meV per atom above another structure of this formula, a measured one (COD 1541044) in space group P-3m1."], "on_the_method": {"known_error": "Twenty donors' levels were 0.15 eV from measured ones on average, but the seven deeper than 0.1 eV were 0.4 off and the worst 1.4; formation energies were 0.5 eV off for Schottky and Frenkel pairs, nearly all in halides, and a like calculation of neutral oxygen vacancies was 0.8 eV off."}}, "run_times": {"this_property": ["Our DFT code, r²SCAN single point, 2 runs (3 atoms): 4 s (196 k-points) and 9 s (784 k-points) on 4 vCPUs.", "Our DFT code, r²SCAN single point with band energies, 2 runs (3 atoms, 196 k-points): 4 s (bands at 31 k-points) and 5 s (bands at 100 k-points) on 4 vCPUs (Intel Xeon).", "Our DFT code, HSE06 single point with band energies, 2 runs (3 atoms, 256 k-points): 11 s (bands at 1 k-point) and 16 s (bands at 4 k-points) on 16 vCPUs.", "Our DFT code, r²SCAN single point with band energies (3 atoms, 320 k-points, bands at 4 k-points): 4 s on 4 vCPUs (AMD EPYC).", "Our DFT code, r²SCAN DFPT Γ-point phonons, permittivity and Born charges with their ground state (3 atoms, 392 k-points, further k-points of its own for the field's response): 26 s on 4 vCPUs (Intel Xeon).", "pydefect, finite-size charge corrections, 30 runs: 2 to 4 s each on 4 vCPUs, summing to 70 s.", "Its runs, timed or not, include those on the perfect crystal, and any on an element, but not those behind its hull of competing phases."]}}